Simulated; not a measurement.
{"formula": "Ta2CrPt9", "space_group": "P4/mmm", "property": "electric field gradients and quadrupole couplings", "method": {"name": "r²SCAN", "program": "dft", "known_error": "These runs use the DFT code's usual PAW data, as the ground state did."}, "notes": ["The gradients are for atoms at rest. Vzz is the tensor's principal value of largest size. A coupling is the size of eQVzz/h, for the isotope's tabulated quadrupole moment Q (Stone, IAEA, INDC(NDS)-0833, 2021). A site's number counts its element's sites in the structure's order.", "Spin–orbit coupling is left out, which can move the gradients at and beside Ta and Pt. In our tests it moved some heavy elements' by next to nothing, and Bi's in Bi₂Se₃ by over half.", "The gradients are those of the magnetic state, whose order, uneven filling of the orbitals or slight distortion can give a site a gradient or an asymmetry that the structure's symmetry forbids. Where it makes a site's atoms differ, the largest is given. An NQR line leaves out the hyperfine field of that order, which would split it.", "The remaining notes are on the crystal's structure and ground state.", "r²SCAN puts the magnetic metals Cr, Fe and Co too low in energy beside many of their compounds, so one that has been made can seem unstable, most of all where that element is among its competing phases.", "r²SCAN can give a metal moments that are too large, or that the real one lacks, and can choose the wrong order."], "caution": "Some of these results are doubtful; see the notes after them.", "structure": {"cell": {"a": 3.959, "c": 11.841}, "sites": [["Ta", "2g", 0, 0, 0.3254], ["Cr", "1a", 0, 0, 0], ["Pt", "1c", 0.5, 0.5, 0], ["Pt", "2e", 0, 0.5, 0.5], ["Pt", "2h", 0.5, 0.5, 0.3358], ["Pt", "4i", 0, 0.5, 0.1708]], "relaxed_in": "r²SCAN", "starting_structure": "a calculated one from the Alexandria database"}, "values": {"sites": {"Ta": {"Vzz_1e21_V_per_m2": -1.98, "asymmetry": 0.0, "isotope": "181Ta", "quadrupole_coupling_size_MHz": 152, "highest_NQR_line_MHz": 32.5}, "Cr": {"Vzz_1e21_V_per_m2": -2.57, "asymmetry": 0.0, "isotope": "53Cr", "quadrupole_coupling_size_MHz": 9.33, "highest_NQR_line_MHz": 4.66}, "Pt1": {"Vzz_1e21_V_per_m2": -6.81, "asymmetry": 0.0, "Vzz_axis": "along c"}, "Pt2": {"Vzz_1e21_V_per_m2": -7.57, "asymmetry": 0.19, "Vzz_axis": "at right angles to c"}, "Pt3": {"Vzz_1e21_V_per_m2": -8.1, "asymmetry": 0.0, "Vzz_axis": "along c"}, "Pt4": {"Vzz_1e21_V_per_m2": -6.82, "asymmetry": 0.04, "Vzz_axis": "at right angles to c"}}}, "ground_state": {"method": "r²SCAN", "program": "dft", "energy_above_hull_meV_per_atom": 19, "magnetic_order": "ferromagnetic", "kind_of_order_is_decided_in_this_method": false}, "notes_on_the_results": {"notes": ["By Löwdin's projections in the DFT code, Pt2's d orbitals hold 8.96 electrons, and dxy + dx²−y² − (dxz + dyz)/2 − dz² is −0.03, with z along the axis of Vzz; Pt3's d orbitals hold 8.94 electrons, and dxy + dx²−y² − (dxz + dyz)/2 − dz² is −0.06, with z along the axis of Vzz; Pt4's d orbitals hold 8.95 electrons, and dxy + dx²−y² − (dxz + dyz)/2 − dz² is −0.03, with z along the axis of Vzz. These counts move charge from anions to cations, so they compare only between sites with like neighbours, and to about 0.03 electron. A positive imbalance makes Vzz more positive, but uneven p orbitals, which aren't counted, often outweigh it.", "The gradient at Pt1, Pt2, Pt3 and Pt4 is what is left of large parts that cancel.", "At Ta and Cr, a coarser mesh of k-points may change the gradient by up to a quarter, or by 0.04 × 10²¹ V/m² where it is small.", "We haven't compared a gradient at Pt1, Pt2, Pt3 and Pt4 with measurement, so the known error doesn't cover it.", "The remaining notes are on the crystal's structure and ground state.", "The magnetic order is undecided, since the lowest states are too close to rank with confidence."]}, "run_times": {"this_property": ["r²SCAN single point with electric field gradients (12 atoms, 1,014 k-points, spin-polarised): 45 s on 16 vCPUs (Intel Xeon).", "r²SCAN single point with electric field gradients on a coarser k-mesh as a check (12 atoms, 486 k-points, spin-polarised): 3.0 min on 4 vCPUs (Intel Xeon).", "r²SCAN single point (12 atoms, 648 k-points, spin-polarised): 31 s on 16 vCPUs (AMD EPYC).", "Together these used 32 vCPU-minutes."]}}